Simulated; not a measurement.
{"series": "Knocking Cu, kicked with any ligands of its own, off bare Cu(111), along the normal, after a modification (added O)", "what_changes": "the coverage, and with it the site", "about": "These values are gathered from the members' own records, and the series may have further members that aren't given here. A pair of members is compared in the methods that have both. The methods disagree on it if two put it in opposite orders, each by more than any stated margin, and it's otherwise too close to tell if one is within that margin. Signs are counted likewise. A percentage is null where the mean size is within the margin. Agreement between methods doesn't show that they're right.", "quantities": [{"quantity": "the least kick that takes it off, in eV", "methods_and_checks": ["Molecular dynamics in r²SCAN in VASP, on few k-points, with each threshold found to within 3%. Where surfaces are compared, each has one site, chosen for its few bonds to the host, and beside a foreign atom if any is. It needn't be the easiest site. A group's atoms all get the same velocity, and the threshold for a recoil of just one of them could be quite different. A sample was searched again in other functionals. Three thresholds in r²SCAN were checked against electron-beam damage. A threshold's largest part is the energy to free an atom, which was checked by 24 elements' cohesive energies, without zero-point or spin–orbit terms. In r²SCAN those are a mean of 0.36 eV (6%) off, and the differences between elements 0.51 eV (25%), of which 94% have the right sign. The three thresholds meet the marks that were set beforehand, but those differences miss theirs, of 20%, so a comparison between elemental solids is rough."], "members": [{"member": "none: Cu from atom 48, with 9 bonds to Cu", "note": "Its own record lists doubts.", "r²SCAN": 5.03}, {"member": "1 in the cell, or 1.5 per nm²: Cu from atom 50, with 10 bonds to Cu and O", "note": "It probably has to squeeze past another atom.", "r²SCAN": 6.08}, {"member": "3 in the cell, or 4.6 per nm²: Cu from atom 48, with 10 bonds to Cu and O", "note": "It probably has to squeeze past another atom.", "r²SCAN": 6.79}, {"member": "4 in the cell, or 6.1 per nm²: Cu from atom 49, with 10 bonds to Cu and O", "note": "It probably has to squeeze past another atom.", "r²SCAN": 6.96}, {"member": "6 in the cell, or 9.1 per nm²: Cu from atom 49, with 8 bonds to Cu and O", "note": "Its own record lists doubts.", "r²SCAN": 7.61}, {"member": "9 in the cell, or 13.7 per nm²: Cu from atom 57, with 6 bonds to Cu and O", "note": "It probably has to squeeze past another atom. Its own record lists doubts.", "r²SCAN": 7.77}, {"member": "12 in the cell, or 18.2 per nm²: Cu from atom 58, with 8 bonds to Cu and O", "note": "The search was stopped unfinished, for want of computing time. A kick of 9.304 eV took the Cu off, as Cu. One of 7.443 eV didn't. It probably has to squeeze past another atom. Its own record lists doubts."}, {"member": "18 in the cell, or 27.3 per nm²: Cu from atom 65, with 8 bonds to Cu and O", "r²SCAN": 7.56}]}, {"quantity": "the frozen removal energy, in eV", "methods_and_checks": ["In VASP, on few k-points. The energy to take the kicked atoms far away with every atom frozen, theirs and the slab's, as single points on the r²SCAN structure. The slab and the free atoms are each neutral, and each the lowest that a few starting spins led to. The other methods start from r²SCAN's electronic states, and only rVV10 has long-range dispersion. Nothing relaxes, so it's more than a desorption energy. It can't be measured."], "members": [{"member": "none: Cu from atom 48, with 9 bonds to Cu", "note": "Its own record lists doubts.", "r²SCAN": 4.69, "r²SCAN+rVV10": 4.95, "PBEsol": 4.92, "RPBE": 3.53}, {"member": "1 in the cell, or 1.5 per nm²: Cu from atom 50, with 10 bonds to Cu and O", "r²SCAN": 5.18, "r²SCAN+rVV10": 5.47, "PBEsol": 5.41, "RPBE": 3.86}, {"member": "3 in the cell, or 4.6 per nm²: Cu from atom 48, with 10 bonds to Cu and O", "r²SCAN": 5.19, "r²SCAN+rVV10": 5.46, "PBEsol": 5.41, "RPBE": 3.81}, {"member": "4 in the cell, or 6.1 per nm²: Cu from atom 49, with 10 bonds to Cu and O", "r²SCAN": 5.14, "r²SCAN+rVV10": 5.42, "PBEsol": 5.35, "RPBE": 3.75}, {"member": "6 in the cell, or 9.1 per nm²: Cu from atom 49, with 8 bonds to Cu and O", "note": "Its own record lists doubts.", "r²SCAN": 5.61, "r²SCAN+rVV10": 5.83, "PBEsol": 5.63, "RPBE": 4.17}, {"member": "9 in the cell, or 13.7 per nm²: Cu from atom 57, with 6 bonds to Cu and O", "note": "Its own record lists doubts.", "r²SCAN": 4.88, "r²SCAN+rVV10": 5.22, "PBEsol": 5.02, "RPBE": 3.67}, {"member": "12 in the cell, or 18.2 per nm²: Cu from atom 58, with 8 bonds to Cu and O", "note": "Its own record lists doubts.", "r²SCAN": 5.1, "r²SCAN+rVV10": 5.32, "PBEsol": 5.06, "RPBE": 3.7}, {"member": "18 in the cell, or 27.3 per nm²: Cu from atom 65, with 8 bonds to Cu and O", "r²SCAN": 5.68, "r²SCAN+rVV10": 5.9, "PBEsol": 5.81, "RPBE": 4.33}], "agreement": {"margin": 0.1, "all methods": {"on_each_member's_sign": {"agree": 8, "disagree": 0}, "on_each_pair's_order": {"agree": 18, "disagree": 0, "too_close_to_tell": 10}}, "r²SCAN+rVV10 against r²SCAN": {"on_each_member's_sign": {"agree": 8, "disagree": 0}, "on_each_pair's_order": {"agree": 20, "disagree": 0, "too_close_to_tell": 8}, "mean_difference": 0.263, "mean_absolute_difference_as_percent_of_the_mean_size": 5.1, "mean_absolute_difference_in_changes_between_members_as_percent_of_their_mean_size": 12.7}, "PBEsol against r²SCAN": {"on_each_member's_sign": {"agree": 8, "disagree": 0}, "on_each_pair's_order": {"agree": 19, "disagree": 0, "too_close_to_tell": 9}, "mean_difference": 0.142, "mean_absolute_difference_as_percent_of_the_mean_size": 2.9, "mean_absolute_difference_in_changes_between_members_as_percent_of_their_mean_size": 30.1}, "RPBE against r²SCAN": {"on_each_member's_sign": {"agree": 8, "disagree": 0}, "on_each_pair's_order": {"agree": 19, "disagree": 0, "too_close_to_tell": 9}, "mean_difference": -1.33, "mean_absolute_difference_as_percent_of_the_mean_size": 25.7, "mean_absolute_difference_in_changes_between_members_as_percent_of_their_mean_size": 28.9}}}]}